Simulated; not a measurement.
{"formula": "Cs2AgBiCl6", "space_group": "Fm-3m", "property": "relaxed structure and ground state", "method": {"name": "r²SCAN", "program": "ABINIT 10.8.3", "in_general": "The crystal is relaxed with density functional theory in ABINIT, a plane-wave PAW code, using r²SCAN, a meta-GGA functional, with spin. DFT starts from a learned potential's guess (PET-MAD or PET-OMat) where that lies near the starting structure, and from the starting structure too where the guess goes far. A few collinear magnetic orders are tried wherever a moment survives, and the relaxation keeps the starting symmetry unless such an order lowers it. All this is at 0 K, for perfectly ordered crystals, without zero-point energy, spin–orbit coupling, a Hubbard U or long-range dispersion forces. ABINIT's PAW files are the JTH set, which was made with PBE.", "caveats": ["Spin–orbit coupling, which is left out, may narrow this gap. In our tests on 266 insulators with bismuth, pooled over methods from PBE and r²SCAN to hybrids and G₀W₀, it took 0.45 eV off the gap in the median, and up to 1.7."]}, "values": {"volume_Å3_per_atom": 31.73, "density_g_per_cm3": 4.16, "formation_energy_eV_per_atom": -1.585, "band_gap_eV": 2.18, "least_direct_gap_eV": 3.15, "magnetic_order": "none"}, "structure": {"cell": {"a": 10.827}, "sites": [["Cs", "8c", 0.25, 0.25, 0.25], ["Ag", "4a", 0, 0, 0], ["Bi", "4b", 0.5, 0.5, 0.5], ["Cl", "24e", 0.2495, 0, 0]], "relaxed_in": "r²SCAN", "starting_structure": "a measured one from the Crystallography Open Database", "before_relaxation": {"space_group": "Fm-3m", "cell": {"a": 10.793}, "sites": [["Cs", "8c", 0.25, 0.25, 0.25], ["Ag", "4a", 0, 0, 0], ["Bi", "4b", 0.5, 0.5, 0.5], ["Cl", "24e", 0.2522, 0, 0]]}}, "measured": ["Measured at an unlisted temperature: a = 10.793 Å (Gao et al., RSC Advances, 2024; COD 7249637). The relaxed volume is 0.9% larger. In the measured cell, the relaxed fractional coordinates put every atom within 0.03 Å of its measured place."], "notes_on_the_results": {"notes": ["Relaxed Cs₂AgBiCl₆: space group Fm-3m, 10 atoms in the primitive cell, 31.73 Å³ per atom, 4.16 g/cm³", "Neighbours: Cs has 12 Cl at 3.83 Å [CsCl₁₂ cuboctahedron]. Ag has 6 Cl at 2.70 Å [AgCl₆ octahedron]. Bi has 6 Cl at 2.71 Å [BiCl₆ octahedron]. Cl has 1 Ag at 2.70 Å, 1 Bi at 2.71 Å (Ag–Cl–Bi 180°) and 4 Cs at 3.83 Å.", "Formation energy: −1.585 eV per atom, from bcc Cs (space group Im-3m), fcc Ag (space group Fm-3m), rhombohedral Bi (space group R-3m) and Cl₂ molecules.", "Magnetism: no moments survive from a start with parallel spins.", "Band gap (r²SCAN): 2.18 eV, indirect, from X to L. The least direct gap is 3.15 eV, at a point near k = (0.76, 0.5, 0.24). Spin–orbit coupling, which is left out, may narrow this gap. In our tests on 266 insulators with bismuth, pooled over methods from PBE and r²SCAN to hybrids and G₀W₀, it took 0.45 eV off the gap in the median, and up to 1.7. Here k is in the reciprocal axes of the conventional cell."]}, "run_times": {"this_calculation": ["ABINIT, r²SCAN single point, 2 runs (10 atoms): 2.1 min (16 k-points, spin-polarised, light settings) and 2.6 min (4×4×4 k-mesh) on 16 vCPUs (AMD EPYC).", "The learned potential PET-OMat, finite-difference Hessian to precondition DFT's relaxation (10 atoms): 9 s on 4 vCPUs (AMD EPYC).", "ABINIT, r²SCAN relaxation (10 atoms, 16 k-points, 3 steps): 5.8 min on 16 vCPUs (AMD EPYC).", "ABINIT, r²SCAN single point with band energies (10 atoms, 3×3×3 k-mesh, bands at 49 k-points): 3.7 min on 16 vCPUs (Intel Xeon).", "Together these used 3.8 vCPU-hours."]}}